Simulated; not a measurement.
{"formula": "CsCaBr3", "space_group": "I4/mcm", "property": "refractive index and optical absorption", "method": {"name": "r²SCAN+rVV10 by independent particles, moved to HSE06's gap, without excitons, local fields, phonons or spin–orbit coupling", "program": "dft", "known_error": "In our tests on 54 crystals with direct gaps over 1.2 eV, it missed the refractive index measured below the gap by 3% on average, while Abbe numbers were about a quarter too high, and absorption near the edge was often only half the measured."}, "notes": ["The onsets rest on HSE06's gap, which is too narrow in such halides, and leave out excitons, which lower a real edge and so take back part of that error. In our tests on five, that gap lay from 1.5 eV under the measured edge of absorption to 0.3 above it.", "The remaining notes are on the crystal's structure and ground state.", "The gap of a halide in r²SCAN+rVV10 is typically 25 to 35% too narrow, by our tests."], "caution": "Some of these results are doubtful; see the notes after them.", "values": {"refractive_index_at_long_wavelengths": 1.74, "electronic_permittivity": 3.03, "refractive_index_at_589_nm": 1.77, "birefringence_at_long_wavelengths": 0.005, "birefringence_at_589_nm": 0.005, "abbe_number": 35, "onset_of_direct_absorption_at_1_per_μm_eV": 6.04, "onset_above_band_gap_eV": 0.2, "onset_of_direct_absorption_at_10_per_μm_eV": 6.29, "direct_absorption_at_589_nm_per_μm": 0, "efficiency_of_an_ideal_solar_cell_0.5_μm_thick_by_direct_absorption_percent": 0.0}, "structure": {"cell": {"a": 7.928, "c": 11.439}, "sites": [["Cs", "4b", 0, 0.5, 0.25], ["Ca", "4c", 0, 0, 0], ["Br", "4a", 0, 0, 0.25], ["Br", "8h", 0.2099, 0.7099, 0]], "relaxed_in": "r²SCAN+rVV10", "starting_structure": "a guess, made by putting other elements into another crystal's structure, and relaxing or resizing it with learned potentials"}, "ground_state": {"method": "r²SCAN+rVV10", "program": "dft", "energy_above_hull_meV_per_atom": 0, "magnetic_order": "none"}, "notes_on_the_results": {"notes": ["Every transition is moved up by 0.54 eV, which makes the least direct gap 5.84 eV, as in HSE06. That is also its band gap, to within 0.02 eV.", "The transition across r²SCAN+rVV10's least direct gap, at Γ, is forbidden or nearly so: its Kane energy 2|p|²/m is under 0.01 eV. The first transition at that point whose mean Kane energy is 1 eV or more lies 0.18 eV higher.", "The polarisations' onsets lie close together: their spread, from where one reaches 1 per μm to where all do, is 0.01 eV.", "Up to 13 eV, the mean ε₂, smoothed by 0.1 eV, has peaks of 5.2 at 7.3 eV and 4.2 at 9.2 eV.", "Spin–orbit coupling, which is left out, narrows the band gap by 0.09 eV, and may move the onsets by as much."]}, "run_times": {"this_property": ["HSE06 single point with band energies (10 atoms, 16 k-points, bands at 2 k-points): 17 s on 16 vCPUs (Intel Xeon).", "r²SCAN+rVV10 single point with independent-particle optics (10 atoms, 75 k-points, 112 bands, k·p interpolation between the k-points): 52 s on 4 vCPUs (Intel Xeon).", "r²SCAN+rVV10 single point with independent-particle optics (10 atoms, 75 k-points, 1 k-point for the optics, 43 empty bands): 28 s on 4 vCPUs (Intel Xeon).", "Together these used 9.9 vCPU-minutes."]}}